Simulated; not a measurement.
{"formula": "RuTe2", "space_group": "Pnnm", "property": "Seebeck coefficient against doping and temperature", "of": {"carriers": "holes"}, "method": {"name": "Boltzmann equation at a constant relaxation time, on r²SCAN's bands with spin–orbit coupling", "program": "The DFT code and BoltzTraP2 26.3.1", "known_error": "In our tests on 18 doped crystals with gaps under 1 eV in r²SCAN, it missed 76 measured coefficients by 24 μV/K in the median, and nine in ten by under 100."}, "notes": ["BoltzTraP2 interpolated the bands from 358 k-points that symmetry leaves distinct, and misses further points near the edges by about 1 meV.", "The undoped values hang on the gap, and the coefficient above all on the assumption that electrons and holes have the same relaxation time. At 300 K they hold only for a perfect crystal, since a real one's defects can outnumber so few carriers.", "Each mass is that of one parabolic band with as many holes and the same conductivity or Seebeck coefficient. Those are of the holes alone, and count the undoped crystal's own among them.", "The values without an axis are for grains of all orientations side by side.", "While one sign of carrier conducts, the coefficient depends on how the relaxation time changes with energy, and not on its length. The second set of values has scattering in proportion to the density of states, which in doped crystals missed measurements by more, nearly always falling short, and sometimes had the wrong sign.", "Doping only moves the Fermi level in the static crystal's bands, which is crude at 10²¹ per cm³. Phonon drag and polarons are left out, and whether the crystal can be so doped or so heated isn't calculated."], "caution": "Some of these results are doubtful; see the notes after them.", "values": {"net_doping_per_cm3": [1e+18, 1e+19, 1e+20, 1e+21], "seebeck_coefficient_microvolt_per_K": {"300 K": [437, 245, 90, 35], "600 K": [342, 338, 165, 78], "900 K": [66, 225, 229, 117]}, "seebeck_coefficient_with_scattering_by_density_of_states_microvolt_per_K": {"300 K": [379, 190, 45, -31], "600 K": [377, 271, 95, -23], "900 K": [216, 251, 140, 2]}, "seebeck_coefficient_by_axis_microvolt_per_K": {"a": {"300 K": [438, 245, 90, 26], "600 K": [391, 338, 163, 58], "900 K": [131, 257, 218, 88]}, "b": {"300 K": [443, 250, 98, 46], "600 K": [228, 349, 181, 91], "900 K": [-64, 146, 248, 131]}, "c": {"300 K": [434, 241, 85, 40], "600 K": [357, 330, 156, 95], "900 K": [102, 244, 229, 142]}}, "conductivity_over_relaxation_time_1e18_per_ohm_m_s": {"300 K": [0.068, 0.67, 5.8, 30], "600 K": [0.093, 0.57, 5.1, 29], "900 K": [0.59, 0.76, 4.2, 27]}, "conductivity_over_relaxation_time_by_axis_1e18_per_ohm_m_s": {"a": {"300 K": [0.096, 0.94, 8.2, 40], "600 K": [0.13, 0.8, 7.2, 38], "900 K": [0.73, 1.0, 5.8, 33]}, "b": {"300 K": [0.039, 0.39, 3.6, 25], "600 K": [0.065, 0.36, 3.3, 24], "900 K": [0.51, 0.58, 2.9, 22]}, "c": {"300 K": [0.069, 0.68, 5.6, 23], "600 K": [0.088, 0.55, 4.7, 25], "900 K": [0.52, 0.69, 3.9, 25]}}, "undoped_seebeck_coefficient_microvolt_per_K": {"300 K": 322, "600 K": 131, "900 K": 41}, "undoped_seebeck_coefficient_with_scattering_by_density_of_states_microvolt_per_K": {"300 K": 502, "600 K": 307, "900 K": 208}, "undoped_seebeck_coefficient_by_axis_microvolt_per_K": {"a": {"300 K": 478, "600 K": 234, "900 K": 109}, "b": {"300 K": -16, "600 K": -69, "900 K": -91}, "c": {"300 K": 387, "600 K": 171, "900 K": 78}}, "undoped_conductivity_over_relaxation_time_1e18_per_ohm_m_s": {"300 K": 0.00025, "600 K": 0.066, "900 K": 0.58}, "undoped_conductivity_over_relaxation_time_by_axis_1e18_per_ohm_m_s": {"a": {"300 K": 0.00032, "600 K": 0.083, "900 K": 0.71}, "b": {"300 K": 0.0002, "600 K": 0.055, "900 K": 0.51}, "c": {"300 K": 0.00025, "600 K": 0.061, "900 K": 0.51}}, "undoped_carriers_of_each_sign_per_cm3": {"300 K": 2500000000000000.0, "600 K": 7.6e+17, "900 K": 7.7e+18}, "fermi_level_below_the_valence_band_top_eV": {"300 K": [-0.07, 0.0, 0.1, 0.34], "600 K": [-0.18, -0.07, 0.07, 0.32], "900 K": [-0.19, -0.15, 0.02, 0.28]}, "conductivity_mass_in_electron_masses": {"300 K": [0.41, 0.42, 0.48, 0.96], "600 K": [0.49, 0.5, 0.56, 0.98], "900 K": [0.62, 0.63, 0.68, 1.1]}, "seebeck_mass_in_electron_masses": {"300 K": [0.65, 0.65, 0.69, 1.2], "600 K": [0.71, 0.71, 0.76, 1.3], "900 K": [0.85, 0.85, 0.91, 1.4]}, "highest_power_factor_over_relaxation_time_1e10_W_per_m_K2_s": {"300 K": 5.2, "600 K": 17, "900 K": 37}, "doping_at_that_power_factor_per_cm3": {"300 K": 4e+19, "600 K": 1e+21, "900 K": 1e+21}, "seebeck_coefficient_at_that_power_factor_microvolt_per_K": {"300 K": 138, "600 K": 78, "900 K": 117}, "with_a_coefficient_of_at_least_100_microvolt_per_K": {"highest_power_factor_over_relaxation_time_1e10_W_per_m_K2_s": {"600 K": 14}, "doping_at_that_power_factor_per_cm3": {"600 K": 2e+20}, "seebeck_coefficient_at_that_power_factor_microvolt_per_K": {"600 K": 125}}, "gap_of_these_bands_eV": 0.46}, "structure": {"cell": {"a": 5.334, "b": 6.441, "c": 4.039}, "sites": [["Ru", "2a", 0, 0, 0], ["Te", "4g", 0.2196, 0.3671, 0]], "relaxed_in": "r²SCAN", "starting_structure": "a measured one from the Crystallography Open Database"}, "ground_state": {"method": "r²SCAN", "program": "dft", "energy_above_hull_meV_per_atom": 0, "magnetic_order": "none"}, "notes_on_the_results": {"notes": ["The undoped crystal's own electrons and holes change the coefficient by 10 μV/K or more up to 10¹⁸ per cm³ at 600 K and up to 10¹⁹ at 900 K, and the second set's often at heavier doping and lower temperature too. Those values hang on the gap, and on giving electrons and holes the same relaxation time. r²SCAN usually makes a gap too narrow. HSE06 gives these bands a gap of 0.97 eV.", "The bands have a gap of 0.46 eV, against a gap of 0.52 eV without spin–orbit coupling.", "Within 0.3 eV of their top, the valence bands have maxima at a point near k = (0.36, 0, 0) (2 valleys). Here k is in the reciprocal axes of the conventional cell. Valleys with a barrier of under 15 meV between them count as one.", "The highest power factor is sought among the dopings of 10¹⁷ to 10²¹ per cm³ that give the coefficient the carriers' own sign, and leave the Fermi level within 0.5 eV of the gap. At 600 and 900 K it is still rising at one of those limits. At 600 K its coefficient is under 100 μV/K in size, so the carriers' own conduction of heat would leave a poor thermoelectric.", "The remaining notes are on the crystal's structure and ground state.", "Without spin–orbit coupling, a narrow gap in r²SCAN of a compound of Sb, Te, Hg or Tl can be too wide as well as too narrow."]}, "run_times": {"this_property": ["r²SCAN+SOC single point with band energies, 3 runs (6 atoms, 144 k-points): from 13 s (bands at 60 k-points) to 19 s (bands at 189 k-points) on 16 vCPUs (AMD EPYC), summing to 50 s.", "BoltzTraP2, band interpolation and Boltzmann transport (6 atoms, 7 bands, 358 irreducible k-points): 5 s on 4 vCPUs (AMD EPYC).", "BoltzTraP2, band interpolation and search for valleys (6 atoms, 7 bands, 358 irreducible k-points): 3 s on 4 vCPUs (AMD EPYC).", "Together these used 14 vCPU-minutes."]}}